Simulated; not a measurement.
{"formula": "Y2Ru2O7", "space_group": "Fd-3m", "property": "vacancy", "of": {"defect": "Y vacancy", "charge": 0}, "method": {"name": "r²SCAN supercell, relaxed in a fixed cell", "program": "dft", "known_error": "In 25 pure metals the vacancy's energy was 0.3 eV from the measured one on average and up to 1.1 eV off, and five vacancies other than O's in compounds with a gap were 0.2 to 1.1 eV too low; no alloy or metallic compound was checked, and of magnetic compounds only two oxides, whose O vacancies were 0.3 and 0.9 eV too high."}, "notes": ["It is in an antiferromagnetic supercell of 88 atoms that repeats every 10.1 Å.", "In the compound the chemical potential of Y is at most its element's, and wherever it is lower, the vacancy costs less by as much.", "Only the neutral defect was calculated, though in a crystal with a gap a charged one may cost less.", "The remaining notes are on the crystal's structure and ground state.", "r²SCAN can choose the wrong magnetic order, or give one to a crystal that really has none."], "caution": "The crystal's structure or ground state is in some doubt; see the notes after the results.", "values": {"formation_energy_with_its_atom_put_in_its_element_eV": 9.2, "the_same_with_no_atom_moved_eV": 11.72, "element_as": "hcp Y (space group P6_3/mmc, ferromagnetic in r²SCAN, unlike the real metal; the moments lower that metal by about 40 meV per Y atom)", "change_of_net_moment_muB": 1.0}, "structure": {"origin_choice": 2, "cell": {"a": 10.148}, "sites": [["Y", "16c", 0, 0, 0], ["Ru", "16d", 0.5, 0.5, 0.5], ["O", "8a", 0.125, 0.125, 0.125], ["O", "48f", 0.4138, 0.125, 0.125]], "relaxed_in": "r²SCAN", "starting_structure": "a calculated one from the Materials Project"}, "ground_state": {"method": "r²SCAN", "program": "dft", "energy_above_hull_meV_per_atom": 0, "magnetic_order": "antiferromagnetic", "kind_of_order_is_decided_in_this_method": false}, "notes_on_the_results": {"notes": ["Relaxing moves the nearest atoms: 8 O by 0.03 to 0.27 Å outwards.", "The crystal's gap in r²SCAN is 0.13 eV, and the vacancy leaves 1.0 empty states in it, about 0.1 eV above the valence band.", "A learned potential (PET-OMat) gave DFT its first guess, and found no other low minimum by pushing the atoms around this vacancy. DFT also started from the undistorted crystal, and that gave the form that counts. Four further starting structures for DFT had a new bond between two of the vacancy's anions. Those gave no clearly lower form. Also relaxed: the same site from its first guess, 0.05 eV higher (its largest move is O's 0.34 Å); the same site from a starting structure with bonded anions, 4.06 eV higher (its largest move is O's 1.27 Å and its shortest new contact is O–O at 1.47 Å); the same site from a starting structure with bonded anions, 4.09 eV higher (its largest move is O's 1.29 Å and its shortest new contact is O–O at 1.46 Å); the same site from a starting structure with bonded anions, 4.16 eV higher.", "The remaining notes are on the crystal's structure and ground state.", "The magnetic order is undecided, since the states that were compared may fill their orbitals differently.", "In its magnetic order, a distortion shifts atoms by up to 0.01 Å, which is averaged out in the structure that is given.", "Without a U, the gap in r²SCAN of a compound with moments on an open d shell can be several times too narrow.", "The ground state leaves out spin–orbit coupling, which is strong on Ru, and can change or remove the moments, and with them the order and any gap."]}, "run_times": {"this_property": ["The learned potential PET-OMat, relaxations of a supercell with a vacancy (87 atoms, 1 defect position): 69 s on 16 vCPUs (AMD EPYC).", "r²SCAN relaxation in a fixed cell, 7 runs (16 k-points, spin-polarised): from 3.3 min (88 atoms, 5 steps) to 7.5 min (87 atoms, 13 steps) on 16 vCPUs (AMD EPYC), summing to 35 min.", "r²SCAN single point, 11 runs (spin-polarised): from 23 s (44 atoms, 32 k-points) to 3.5 min (87 atoms, 36 k-points) on 16 vCPUs (AMD EPYC), summing to 25 min.", "Together these used 16 vCPU-hours.", "Its runs, timed or not, include those on the perfect crystal, but not any shared ones behind its element's energy."]}}